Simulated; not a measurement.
{"formula": "Cr2AlC", "space_group": "P6_3/mmc", "property": "sound speeds, the Debye temperature, and rough estimates of the thermal conductivity", "method": {"name": "Christoffel's equation for sound, starting from the crystal as relaxed in revPBE+D3", "program": "dft", "run_in": "revPBE+D3", "by_quantity": ["Debye temperature, longitudinal speed of sound, transverse speed of sound: revPBE+D3, from the elastic constants"], "in_general": "The elastic constants, from strained cells in the ground state's own method, give the speeds and the Debye temperature. Cahill's model gives the conductivity of a glass, and Slack's formula a rough one for the crystal, with no scattering calculated and the anharmonicity guessed from Poisson's ratio. In our test on 51 measured crystals, with r²SCAN's elastic constants, Slack's was typically off by a factor of 2.6, either way. The ground state's own program gives the stresses. Our own scripts fit the elastic constants to them, and apply the published formulas."}, "structure": {"cell": {"a": 2.802, "c": 12.56}, "sites": [["Cr", "4f", "1/3", "2/3", 0.5861], ["Al", "2c", "1/3", "2/3", 0.25], ["C", "2a", 0, 0, 0]], "relaxed_in": "revPBE+D3", "starting_structure": "a calculated one from the Materials Project"}, "values": {"longitudinal_sound_speed_of_a_polycrystal_in_km/s": 8.42, "shear_sound_speed_of_a_polycrystal_in_km/s": 5.19, "Debye_mean_of_the_sound_speeds_in_km/s": 5.72, "highest_sound_speed_in_any_direction_in_km/s": 8.53, "lowest_sound_speed_in_any_direction_in_km/s": 4.98, "acoustic_impedance_of_a_polycrystal_in_MRayl": 46.9, "Debye_temperature_from_the_elastic_constants_in_K": 774, "least_lattice_thermal_conductivity_at_300_K_by_Cahill's_model_in_W/(m_K)": 1.54, "lattice_thermal_conductivity_at_300_K_by_Slack's_formula_in_W/(m_K)": null}, "notes_on_the_results": {"notes": ["Sound, from the elastic constants by the DFT code's revPBE+D3: in a polycrystal 8.42 km/s lengthwise and 5.19 in shear, from a bulk modulus of 195 GPa, a shear modulus of 150 GPa and a density of 5.56 g/cm³. Its acoustic impedance is 46.9 MRayl.", "The three waves' speeds in km/s are 8.31, 5.27 and 5.26 along a; 8.40, 5.27 and 5.27 along c. Over all directions they range from 4.98 to 8.53.", "Debye temperature: 774 K, from a mean speed of 5.72 km/s, which is over the single crystal's directions and weights the slowest waves most.", "Cahill's model gives 1.54 W/(m K) at 300 K for the conductivity that its lattice would have as a glass, which is roughly the least that it could have.", "In revPBE+D3 it is a metal, whose electrons carry and scatter heat, so Slack's estimate is left out."]}, "run_times": {"this_calculation": ["revPBE+D3 relaxation in a fixed cell for the elastic constants, 7 runs (16 atoms, 2,016 k-points, spin-polarised): from 95 s (3 steps) to 5.4 min (4 steps) on 16 vCPUs, summing to 26 min."]}}